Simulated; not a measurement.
{"formula": "YScRh2", "space_group": "P4/mmm", "property": "Bader charges", "method": {"name": "r²SCAN, with Bader's analysis of the density", "program": "our DFT code", "known_error": "In our tests on over 100 crystals, our DFT code's and VASP's mean charges of an element differed by 0.01 e in the median, and by about 0.3 e at most, in perchlorates, where our DFT code's match a calculation with all the electrons."}, "notes": ["A Bader charge is not an oxidation state: in a salt it's usually smaller, and in an alloy it also counts how the atoms share the space.", "Our own script averages the atoms' charges, and gives any maximum of the density on a bond between two like atoms of a non-metal or metalloid to those atoms.", "Electrons between the atoms, as in an electride, count as an atom's unless the density has a maximum there."], "values": {"mean_charges_e": {"Y": 1.59, "Sc": 1.59, "Rh": -1.59}, "mean_basin_volumes_Å3": {"Y": 14.3, "Sc": 10.3, "Rh": 24.1}}, "structure": {"cell": {"a": 3.295, "c": 6.708}, "sites": [["Y", "1a", 0, 0, 0], ["Sc", "1b", 0, 0, 0.5], ["Rh", "2h", 0.5, 0.5, 0.2689]], "relaxed_in": "r²SCAN", "starting_structure": "a calculated one from the Alexandria database"}, "ground_state": {"method": "r²SCAN", "program": "our DFT code", "energy_above_hull_meV_per_atom": 27, "magnetic_order": "none"}, "run_times": {"this_property": ["Our DFT code, r²SCAN single point with Bader charges (4 atoms, 2,744 k-points): 15 s on 4 vCPUs (AMD EPYC)."]}}